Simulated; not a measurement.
{"formula": "Bi6MoO12", "space_group": "R-3", "property": "Seebeck coefficient against doping and temperature", "of": {"carriers": "holes"}, "method": {"name": "Boltzmann equation at a constant relaxation time, on r²SCAN's bands with spin–orbit coupling", "program": "The DFT code and BoltzTraP2 26.3.1", "known_error": "In our only tests with gaps over 1 eV in r²SCAN, on three oxides and TiCoSb, whose gaps reach 2.2 eV, it fell short of all 14 measured coefficients, typically by a third."}, "notes": ["BoltzTraP2 interpolated the bands from 111 k-points that symmetry leaves distinct, and misses further points near the edges by about 1 meV.", "Each mass is that of one parabolic band with as many holes and the same conductivity or Seebeck coefficient.", "The values without an axis are for grains of all orientations side by side.", "While one sign of carrier conducts, the coefficient depends on how the relaxation time changes with energy, and not on its length. The second set of values has scattering in proportion to the density of states, which in doped crystals missed measurements by more, nearly always falling short, and sometimes had the wrong sign.", "Doping only moves the Fermi level in the static crystal's bands, which is crude at 10²¹ per cm³. Phonon drag and polarons are left out, and whether the crystal can be so doped or so heated isn't calculated.", "The remaining notes are on the crystal's structure and ground state.", "With spin–orbit coupling a gap in r²SCAN is usually too narrow, so it needn't be nearer the real one than the gap without."], "caution": "Some of these results are doubtful; see the notes after them.", "values": {"net_doping_per_cm3": [1e+18, 1e+19, 1e+20, 1e+21], "seebeck_coefficient_microvolt_per_K": {"300 K": [542, 347, 172, 66], "600 K": [660, 463, 272, 110], "900 K": [718, 519, 324, 141]}, "seebeck_coefficient_with_scattering_by_density_of_states_microvolt_per_K": {"300 K": [470, 275, 104, 20], "600 K": [573, 376, 187, 43], "900 K": [636, 438, 244, 72]}, "seebeck_coefficient_by_axis_microvolt_per_K": {"a": {"300 K": [541, 346, 171, 63], "600 K": [657, 460, 269, 106], "900 K": [714, 516, 320, 138]}, "c": {"300 K": [552, 357, 184, 81], "600 K": [682, 484, 293, 128], "900 K": [738, 539, 343, 156]}}, "conductivity_over_relaxation_time_1e18_per_ohm_m_s": {"300 K": [0.023, 0.23, 2.2, 19], "600 K": [0.02, 0.2, 2.0, 16], "900 K": [0.016, 0.16, 1.6, 13]}, "conductivity_over_relaxation_time_by_axis_1e18_per_ohm_m_s": {"a": {"300 K": [0.031, 0.31, 3.0, 25], "600 K": [0.027, 0.27, 2.6, 21], "900 K": [0.021, 0.21, 2.1, 17]}, "c": {"300 K": [0.0076, 0.076, 0.76, 8.0], "600 K": [0.0075, 0.075, 0.75, 7.2], "900 K": [0.0067, 0.067, 0.66, 6.0]}}, "undoped_seebeck_coefficient_microvolt_per_K": {"900 K": 132}, "undoped_seebeck_coefficient_with_scattering_by_density_of_states_microvolt_per_K": {"900 K": 219}, "undoped_seebeck_coefficient_by_axis_microvolt_per_K": {"a": {"900 K": 269}, "c": {"900 K": -358}}, "undoped_conductivity_over_relaxation_time_1e18_per_ohm_m_s": {"900 K": 9.7e-05}, "undoped_conductivity_over_relaxation_time_by_axis_1e18_per_ohm_m_s": {"a": {"900 K": 0.00011}, "c": {"900 K": 6.4e-05}}, "undoped_carriers_of_each_sign_per_cm3": {"900 K": 3300000000000000.0}, "fermi_level_below_the_valence_band_top_eV": {"300 K": [-0.1, -0.03, 0.04, 0.19], "600 K": [-0.26, -0.14, -0.01, 0.16], "900 K": [-0.45, -0.28, -0.09, 0.12]}, "conductivity_mass_in_electron_masses": {"300 K": [1.2, 1.2, 1.3, 1.5], "600 K": [1.4, 1.4, 1.4, 1.7], "900 K": [1.7, 1.7, 1.8, 2.1]}, "seebeck_mass_in_electron_masses": {"300 K": [1.5, 1.5, 1.6, 2.2], "600 K": [1.8, 1.8, 1.9, 2.0], "900 K": [1.9, 1.9, 1.9, 1.9]}, "highest_power_factor_over_relaxation_time_1e10_W_per_m_K2_s": {"300 K": 9.0, "600 K": 22, "900 K": 28}, "doping_at_that_power_factor_per_cm3": {"300 K": 6e+20, "600 K": 5e+20, "900 K": 6e+20}, "seebeck_coefficient_at_that_power_factor_microvolt_per_K": {"300 K": 89, "600 K": 150, "900 K": 176}, "with_a_coefficient_of_at_least_100_microvolt_per_K": {"highest_power_factor_over_relaxation_time_1e10_W_per_m_K2_s": {"300 K": 8.9}, "doping_at_that_power_factor_per_cm3": {"300 K": 4e+20}, "seebeck_coefficient_at_that_power_factor_microvolt_per_K": {"300 K": 102}}, "gap_of_these_bands_eV": 1.82}, "structure": {"cell": {"a": 10.407, "c": 9.354}, "sites": [["Bi", "18f", 0.0472, 0.2387, 0.6599], ["Mo", "3a", 0, 0, 0], ["O", "18f", 0.0412, 0.1694, 0.8837], ["O", "18f", 0.0397, 0.2001, 0.3861]], "relaxed_in": "r²SCAN", "starting_structure": "a calculated one from the Alexandria database"}, "ground_state": {"method": "r²SCAN", "program": "dft", "energy_above_hull_meV_per_atom": 31, "magnetic_order": "none"}, "notes_on_the_results": {"notes": ["The bands have a gap of 1.82 eV, against a gap of 2.02 eV without spin–orbit coupling.", "Within 0.3 eV of their top, the valence bands have maxima at the zone-boundary point k = (0, 1, 0.5) (one valley) and at the zone-boundary point k = (0, 1, 0.5) (one valley, 0.10 eV lower). Here k is in the reciprocal axes of the conventional cell. Valleys with a barrier of under 15 meV between them count as one.", "The undoped values hang on the gap, and the coefficient above all on the assumption that electrons and holes have the same relaxation time. At 900 K they hold only for a perfect crystal, since a real one's defects can outnumber so few carriers. At 900 K the coefficient can be tens of μV/K off, since the sums count no state over 18 kT from the Fermi level. At 300 and 600 K the gap is too wide for the sums to give them.", "The highest power factor is sought among the dopings of 10¹⁷ to 10²¹ per cm³ that give the coefficient the carriers' own sign, and leave the Fermi level within 0.5 eV of the gap. At 300 K its coefficient is under 100 μV/K in size, so the carriers' own conduction of heat would leave a poor thermoelectric.", "The remaining notes are on the crystal's structure and ground state.", "Without spin–orbit coupling, a wide gap in r²SCAN of an oxide of Bi is typically within about 10% of the measured edge of absorption."]}, "run_times": {"this_property": ["r²SCAN+SOC single point with band energies, 2 runs (19 atoms, 54 k-points): 20 s (bands at 30 k-points) and 55 s (bands at 121 k-points) on 16 vCPUs (AMD EPYC).", "BoltzTraP2, band interpolation and Boltzmann transport (19 atoms, 10 bands, 111 irreducible k-points): 3 s on 4 vCPUs (AMD EPYC).", "BoltzTraP2, band interpolation and search for valleys (19 atoms, 10 bands, 111 irreducible k-points): 2 s on 4 vCPUs (AMD EPYC).", "Together these used 20 vCPU-minutes."]}}